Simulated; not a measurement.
{"material": "amorphous SiO₂/largely crystalline HfO₂ with an oxide layer of 75% Sn and 25% Ca", "family": "dipole layers between amorphous silica and largely crystalline hafnia", "design": {"dopant": "Ca", "codopant": "Sn", "share": 75}, "added_cations_1e14_per_cm2": {"Ca": 1.81, "Sn": 5.44}, "method": "Learned potentials made this structure. NEP89 quenched the two films, and PET-MAD relaxed them, and then, with every mass set to 25 u, melted the middle of the stack at 5000 K, held it at 3200 K for 4.5 ps, cooled it to 1400 K in 9 ps and then to 100 K, and relaxed it. r²SCAN at 500 eV (PAW, Γ point, dipole correction) then relaxed it for up to 12 steps, towards 0.12 eV/Å. Atoms tagged 0 stayed where the potentials put them, and those tagged 2 moved as one body. The undoped stacks' and crystalline oxides' values were calculated beforehand in the DFT code, with the same PAW files. A threshold shift is the vacuum step of a blank, which is the same stack with a layer of HfO₂, less this stack's.", "check_against_measurements": "This method missed its check: for six elements, differences between mean shifts were 0.32 V off, where 0.25 was allowed and predicting no change gives 0.44. That supports a large change's direction, and not its size. The other quantities are unchecked. No measured shift was compared for Ca. No measured shift was compared for Sn.", "limits": "There is no silicon channel, gate metal or fixed charge, and the layer was put at the interface by hand. The potentials have no explicit long-range electrostatics. PET-MAD's energies favour large dipoles more than r²SCAN's do, so it probably exaggerates differences between layers. The slab's free faces can set its gap. The melt's height is fixed by an assumed volume for each oxide, which the added thickness mostly repeats.", "note": "This is one small glass. Its step scatters from glass to glass by 0.6 to 1.2 V, depending on the layer, so only the mean of many is a prediction. A state's shares are as the DFT code divides it among the atoms, and another division would give other shares.", "zero_of_the_shifts": "The blank only adds HfO₂ to HfO₂, which should shift nothing, yet its vacuum step lies 0.26 ± 0.05 V from that of the stack with no layer, for an unknown cause. So the zero of these shifts is unsure by about that much, and those from the blank were mostly more negative than the measured ones. This layer's mean shift is negative from the blank and positive from the stack with no layer, so the calculation doesn't show which way it moves a threshold.", "threshold_shift_of_all_cells_V": {"mean": -0.205, "standard_error": 0.081, "cells": 120, "mean_from_the_stack_with_no_layer": 0.043}, "r2SCAN": {"vacuum_step_hafnia_less_silica_eV": -1.65, "slab_gap_eV": 3.366, "highest_filled_state_shares": {"O": 0.95, "Si": 0.0, "Hf": 0.03, "Sn": 0.01, "Ca": 0.0}, "lowest_empty_state_shares": {"O": 0.59, "Si": 0.03, "Hf": 0.07, "Sn": 0.3, "Ca": 0.01}, "threshold_shift_V": 0.079, "largest_force_left_eV_per_angstrom": 0.085, "dopants": {"Ca": {"effective_coordination_number": 5.33, "oxygen_bond_angstrom": 2.305, "share_of_its_oxygens_on_Si": 0.55, "share_of_its_oxygens_on_Hf": 0.55}, "Sn": {"effective_coordination_number": 5.18, "oxygen_bond_angstrom": 2.05, "share_of_its_oxygens_on_Si": 0.35, "share_of_its_oxygens_on_Hf": 0.62}}, "Si_O_Si_bridges": 44, "oxygens_on_one_Si": 9, "O_O_bonds": 0}, "structure_from_the_learned_potentials": {"cell_angstrom": [10.5, 10.5, 29.0], "elements": "O Si Si O O Si Si O O Si O O O O O O Si Si O O O O O Si O O O O O Si O O Si Si Si O O O O O Si O Si O O Si O Si O O O O O O Si Si Si O Si O Si O O O O O Si Si Si O O O O O O O Hf O O Hf Hf O Hf O Hf O O Hf O O O Hf O O Hf O Hf O O Hf O O O O Hf O O O Hf Hf O O O Hf O Hf O Hf O O O Hf O Hf O Hf O O O Hf O O Hf O O Hf O Hf O O O Hf O O O O O Sn Sn O Sn O O Sn Ca O O O O O O Sn O Ca O Sn", "tags": "0111011010010010000011001111000001011000110100110100011000110100110110001221211212112121121222211112112222122112222121112112211212111221221121221111111111111111111111", "positions_angstrom": [[3.617, 1.126, 7.445], [10.452, 1.857, 12.034], [7.259, 0.21, 11.865], [7.748, 0.47, 10.312], [2.63, 7.328, 5.619], [7.032, 5.567, 11.615], [3.04, 1.584, 11.522], [6.095, 4.151, 5.856], [6.352, 4.236, 12.23], [1.507, 3.139, 6.241], [9.418, 0.23, 6.072], [1.815, 8.118, 10.048], [2.141, 4.634, 6.002], [0.182, 6.115, 6.064], [6.118, 2.764, 10.161], [10.441, 2.784, 5.909], [6.279, 2.517, 6.046], [1.749, 6.162, 6.395], [7.219, 9.412, 6.924], [8.988, 1.961, 7.995], [3.354, 0.127, 12.126], [10.413, 0.728, 13.183], [2.459, 2.173, 5.345], [8.832, 9.543, 7.025], [6.776, 1.674, 12.445], [4.236, 8.435, 10.974], [8.757, 7.667, 10.961], [2.496, 6.488, 12.205], [9.32, 8.074, 6.629], [2.61, 7.685, 8.714], [4.846, 8.746, 6.385], [6.202, 2.205, 7.645], [6.778, 5.261, 6.846], [9.416, 10.448, 14.255], [9.443, 6.507, 7.0], [10.102, 1.38, 10.473], [5.924, 9.834, 12.068], [1.699, 2.822, 7.836], [9.465, 6.393, 8.632], [7.808, 2.2, 5.594], [1.369, 7.335, 11.395], [5.938, 6.441, 10.834], [3.26, 8.761, 6.162], [0.338, 6.084, 10.866], [5.09, 1.649, 5.329], [9.194, 1.832, 6.371], [2.944, 1.552, 9.908], [4.388, 9.365, 12.291], [9.324, 9.931, 8.524], [8.286, 5.167, 10.647], [3.969, 6.852, 9.028], [2.619, 8.9, 7.64], [6.53, 4.688, 8.346], [0.551, 8.287, 12.38], [5.843, 2.795, 11.745], [3.077, 2.262, 8.472], [6.088, 8.315, 7.292], [6.265, 6.781, 6.801], [9.331, 6.347, 10.218], [1.608, 2.247, 11.988], [3.602, 1.123, 5.814], [4.246, 2.587, 11.998], [8.343, 5.433, 6.501], [1.749, 6.509, 8.002], [8.338, 9.978, 12.84], [7.434, 7.972, 18.195], [5.746, 3.326, 8.723], [9.036, 0.853, 9.326], [5.099, 7.513, 9.991], [5.972, 8.356, 8.924], [3.092, 10.142, 5.312], [4.138, 3.494, 8.572], [0.124, 10.446, 15.599], [0.418, 8.205, 21.665], [0.467, 9.956, 23.62], [1.494, 9.934, 19.993], [1.832, 9.954, 22.145], [3.768, 5.034, 16.63], [4.026, 1.788, 18.882], [7.081, 2.948, 22.163], [0.58, 8.108, 19.46], [5.67, 1.202, 21.675], [0.838, 1.23, 19.347], [1.296, 3.063, 20.032], [9.673, 4.699, 23.255], [10.029, 5.894, 13.79], [8.525, 9.952, 23.685], [5.594, 4.807, 19.595], [9.302, 4.352, 18.309], [8.193, 4.698, 21.876], [6.969, 3.352, 14.886], [7.081, 6.449, 22.163], [3.268, 9.952, 23.679], [8.527, 6.452, 23.685], [1.832, 2.954, 22.142], [7.088, 10.005, 19.979], [0.729, 5.398, 15.675], [4.209, 7.526, 16.474], [9.998, 3.859, 15.386], [7.084, 9.95, 22.158], [4.524, 6.824, 19.292], [9.713, 6.614, 19.382], [5.711, 2.948, 23.635], [5.666, 4.697, 21.677], [1.831, 6.454, 22.145], [2.947, 8.205, 21.861], [6.925, 6.329, 20.099], [8.196, 8.2, 21.871], [9.671, 8.201, 23.255], [0.351, 4.842, 19.421], [1.728, 7.957, 17.786], [5.667, 8.193, 21.676], [8.526, 2.948, 23.688], [9.673, 1.201, 23.254], [5.712, 6.446, 23.636], [8.113, 9.985, 18.1], [0.416, 4.703, 21.663], [3.292, 3.137, 17.598], [3.713, 4.443, 19.065], [6.953, 1.308, 17.802], [0.468, 2.954, 23.62], [6.521, 1.448, 15.806], [6.435, 5.053, 17.81], [4.414, 4.702, 23.257], [5.711, 9.95, 23.626], [8.328, 6.054, 17.762], [9.548, 1.012, 18.616], [2.95, 1.202, 21.859], [6.514, 3.001, 20.017], [4.415, 8.201, 23.257], [1.749, 6.434, 19.93], [1.464, 4.942, 17.627], [5.977, 8.127, 19.569], [2.946, 4.706, 21.861], [0.467, 6.452, 23.621], [5.752, 1.217, 19.447], [0.421, 1.208, 21.663], [4.416, 1.201, 23.255], [9.909, 9.047, 18.01], [4.895, 0.365, 15.425], [8.198, 1.2, 21.868], [3.101, 6.398, 17.967], [3.269, 2.953, 23.672], [3.269, 6.455, 23.676], [7.073, 9.767, 16.353], [9.734, 3.227, 12.508], [8.422, 1.032, 15.031], [5.691, 4.782, 15.852], [9.229, 7.653, 12.932], [5.086, 9.628, 18.46], [8.485, 4.581, 14.249], [7.643, 6.212, 12.995], [5.023, 5.747, 14.243], [5.118, 9.225, 16.455], [10.055, 1.978, 16.519], [1.631, 7.311, 15.19], [5.008, 2.86, 16.458], [9.369, 8.74, 14.594], [2.187, 4.938, 14.421], [1.594, 1.948, 17.599], [4.081, 8.544, 13.646], [0.354, 8.538, 16.198], [7.622, 5.693, 15.767], [1.131, 4.545, 12.503], [9.909, 6.73, 16.566], [3.313, 6.703, 14.133]]}, "structure_after_r2SCAN": {"cell_angstrom": [10.5, 10.5, 29.0], "elements": "O Si Si O O Si Si O O Si O O O O O O Si Si O O O O O Si O O O O O Si O O Si Si Si O O O O O Si O Si O O Si O Si O O O O O O Si Si Si O Si O Si O O O O O Si Si Si O O O O O O O Hf O O Hf Hf O Hf O Hf O O Hf O O O Hf O O Hf O Hf O O Hf O O O O Hf O O O Hf Hf O O O Hf O Hf O Hf O O O Hf O Hf O Hf O O O Hf O O Hf O O Hf O Hf O O O Hf O O O O O Sn Sn O Sn O O Sn Ca O O O O O O Sn O Ca O Sn", "tags": "0111011010010010000011001111000001011000110100110100011000110100110110001221211212112121121222211112112222122112222121112112211212111221221121221111111111111111111111", "positions_angstrom": [[3.617, 1.126, 7.445], [10.503, 2.028, 11.893], [7.294, 0.313, 11.826], [7.819, 0.568, 10.304], [2.63, 7.328, 5.619], [7.044, 5.666, 11.597], [3.075, 1.672, 11.509], [6.095, 4.151, 5.856], [6.36, 4.325, 12.163], [1.507, 3.139, 6.241], [9.418, 0.23, 6.072], [1.816, 8.202, 10.006], [2.141, 4.634, 6.002], [0.182, 6.115, 6.064], [6.132, 2.755, 10.153], [10.441, 2.784, 5.909], [6.279, 2.517, 6.046], [1.749, 6.162, 6.395], [7.219, 9.412, 6.924], [8.988, 1.961, 7.995], [3.357, 0.22, 12.128], [10.414, 0.848, 12.963], [2.459, 2.173, 5.345], [8.832, 9.543, 7.025], [6.823, 1.767, 12.464], [4.229, 8.539, 10.93], [8.785, 7.778, 10.904], [2.547, 6.668, 12.167], [9.32, 8.074, 6.629], [2.61, 7.685, 8.714], [4.846, 8.746, 6.385], [6.202, 2.205, 7.645], [6.778, 5.261, 6.846], [9.525, 10.6, 14.122], [9.443, 6.507, 7.0], [10.175, 1.51, 10.356], [5.942, 9.968, 11.932], [1.699, 2.822, 7.836], [9.465, 6.393, 8.632], [7.808, 2.2, 5.594], [1.383, 7.474, 11.377], [5.924, 6.532, 10.861], [3.26, 8.761, 6.162], [0.366, 6.205, 10.865], [5.09, 1.649, 5.329], [9.194, 1.832, 6.371], [2.974, 1.561, 9.906], [4.427, 9.493, 12.22], [9.324, 9.931, 8.524], [8.295, 5.261, 10.633], [3.969, 6.852, 9.028], [2.619, 8.9, 7.64], [6.53, 4.688, 8.346], [0.567, 8.472, 12.311], [5.876, 2.87, 11.731], [3.077, 2.262, 8.472], [6.088, 8.315, 7.292], [6.265, 6.781, 6.801], [9.356, 6.428, 10.212], [1.662, 2.391, 11.925], [3.602, 1.123, 5.814], [4.281, 2.667, 11.995], [8.343, 5.433, 6.501], [1.749, 6.509, 8.002], [8.344, 10.052, 12.811], [7.591, 8.383, 17.935], [5.746, 3.326, 8.723], [9.083, 0.886, 9.291], [5.075, 7.561, 9.988], [5.972, 8.356, 8.924], [3.092, 10.142, 5.312], [4.138, 3.494, 8.572], [0.379, 10.631, 15.3], [0.622, 8.671, 21.413], [0.671, 10.422, 23.368], [1.672, 10.382, 19.749], [2.037, 10.42, 21.893], [3.975, 5.416, 16.418], [4.244, 2.214, 18.677], [7.285, 3.414, 21.912], [0.754, 8.55, 19.227], [5.874, 1.668, 21.423], [0.996, 1.664, 19.124], [1.496, 3.503, 19.782], [9.877, 5.165, 23.004], [10.168, 6.102, 13.658], [8.729, 10.418, 23.433], [5.756, 5.254, 19.378], [9.458, 4.763, 18.19], [8.397, 5.164, 21.625], [7.152, 3.595, 14.675], [7.285, 6.915, 21.911], [3.472, 10.418, 23.428], [8.731, 6.918, 23.433], [2.036, 3.42, 21.89], [7.275, 10.44, 19.703], [0.849, 5.637, 15.541], [4.367, 7.86, 16.265], [10.183, 4.059, 15.233], [7.289, 10.416, 21.907], [4.708, 7.228, 19.081], [9.902, 7.056, 19.195], [5.915, 3.414, 23.384], [5.87, 5.163, 21.425], [2.035, 6.92, 21.893], [3.151, 8.671, 21.609], [7.132, 6.774, 19.837], [8.4, 8.666, 21.62], [9.875, 8.667, 23.003], [0.535, 5.278, 19.225], [1.916, 8.365, 17.563], [5.871, 8.659, 21.425], [8.73, 3.414, 23.437], [9.878, 1.667, 23.002], [5.916, 6.912, 23.384], [8.25, 10.359, 17.788], [0.62, 5.169, 21.412], [3.471, 3.525, 17.385], [3.897, 4.855, 18.84], [7.127, 1.676, 17.524], [0.673, 3.42, 23.369], [6.645, 1.749, 15.538], [6.594, 5.464, 17.606], [4.618, 5.168, 23.006], [5.915, 10.416, 23.374], [8.483, 6.432, 17.619], [9.745, 1.376, 18.333], [3.154, 1.668, 21.607], [6.728, 3.454, 19.764], [4.619, 8.667, 23.006], [1.944, 6.89, 19.693], [1.668, 5.291, 17.447], [6.138, 8.566, 19.312], [3.15, 5.172, 21.609], [0.671, 6.918, 23.37], [5.986, 1.685, 19.204], [0.625, 1.674, 21.411], [4.62, 1.667, 23.004], [10.061, 9.416, 17.757], [4.959, 0.742, 15.155], [8.402, 1.666, 21.617], [3.286, 6.776, 17.759], [3.473, 3.419, 23.42], [3.473, 6.921, 23.425], [7.119, 10.104, 16.07], [9.823, 3.409, 12.399], [8.622, 1.234, 14.925], [5.91, 5.089, 15.667], [9.254, 7.836, 12.866], [5.229, 10.012, 18.188], [8.683, 4.753, 14.093], [7.72, 6.33, 12.933], [5.201, 5.972, 14.041], [5.166, 9.605, 16.185], [10.372, 2.137, 16.208], [1.786, 7.508, 15.043], [5.188, 3.21, 16.244], [9.454, 8.919, 14.536], [2.33, 5.097, 14.346], [1.81, 2.299, 17.375], [4.222, 8.702, 13.603], [0.539, 8.782, 16.016], [7.858, 5.92, 15.604], [1.288, 4.681, 12.421], [10.095, 7.015, 16.434], [3.463, 6.858, 14.062]]}, "run_times": ["melt and quench of 2 cells with the learned potential PET-MAD, 64 runs (166 atoms): 2,030 to 5,473 s each on 4 vCPUs (AMD EPYC, Intel Xeon).", "r²SCAN relaxation, 126 runs (166 atoms): 122 to 878 s each on 16 vCPUs (AMD EPYC, Intel Xeon).", "HSE06 single point, 4 runs (166 atoms): 543 to 712 s each on 16 vCPUs (AMD EPYC, Intel Xeon)."]}